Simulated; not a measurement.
{"subject": "Ge with V on 1.56% of the Ge sites (6.8×10²⁰ cm⁻³)", "series": ["Dopants on 1.56% of the Ge sites of Ge (6.8×10²⁰ cm⁻³)", "V in Ge"], "host": {"name": "Ge", "space_group": "Fd-3m", "conventional_vectors_ang": {"a": [5.676, 0.0, 0.0], "b": [0.0, 5.676, 0.0], "c": [0.0, 0.0, 5.676]}, "about": "Its lattice was relaxed beforehand in our DFT code, with r²SCAN. Its conduction edge is taken at L, whose valleys hold nearly all of its electrons, though at this lattice most of these methods put the valley at Γ a little lower.", "conduction_edge_at": "L", "valence_edge_at": "Γ"}, "cell": {"about": "One neutral dopant in a periodic cell with the undoped lattice, so the dopants form an ordered array, all of them substitutional, with no pairs, clusters or compensating defects. It doesn't show whether so much can be dissolved, or how much of it would be active in a real sample. In particular, one neutral dopant can't form a negative DX centre by taking another's electron.", "formula": "Ge63V", "nearest_dopants_apart_ang": 11.4, "vectors_ang": [[11.353, 0.0, 0.0], [0.0, 11.353, 0.0], [0.0, 0.0, 11.353]]}, "structure": {"method": "r²SCAN in VASP 6.6.1 (our patched build), on a k-mesh of 3×3×3, through Γ, with our own optimiser. PBEsol first relaxed 6 starts with no symmetry in a cell of 64 atoms: the dopant on its site, with its neighbours moved out or in, with a bond broken in either of two ways, and shaken. r²SCAN then relaxed the lowest few there, each with the symmetry that it nearly had, and the best once more with no symmetry and a bond stretched. A form with less symmetry is taken only if it's lower by about 0.03 eV. In r²SCAN, a dopant whose valence differs from the replaced atom's began with a moment, and unless one is given lost it, or was lower without it. A hybrid's own relaxation, which wasn't run, might trap a carrier that this leaves free.", "site": "Ge site, beside 4 Ge", "point_group": "-43m", "keeps_the_site's_symmetry": true, "dopant's_move_ang": 0.0, "bonds_ang": ["Ge 2.466", "Ge 2.466", "Ge 2.466", "Ge 2.466"], "moment_bohr_magnetons": 2.13, "the_replaced_atom's_bonds_ang": ["Ge 2.458", "Ge 2.458", "Ge 2.458", "Ge 2.458"], "atoms_near_the_dopant_ang": ["V 0.000 0.000 0.000", "Ge -1.424 -1.424 -1.424", "Ge -1.424 1.424 1.424", "Ge 1.424 -1.424 1.424", "Ge 1.424 1.424 -1.424", "Ge -0.019 2.842 2.843", "Ge 0.019 2.842 -2.843", "Ge 0.019 -2.843 2.843", "Ge -0.019 -2.843 -2.843", "Ge 2.843 -0.019 2.843", "Ge 2.843 0.019 -2.843", "Ge 2.843 2.842 -0.019", "Ge 2.843 -2.843 0.019", "Ge -2.843 0.019 2.843", "Ge -2.843 -0.019 -2.843", "Ge -2.843 2.842 0.019", "Ge -2.843 -2.843 -0.019"]}, "lattice_strain": {"method": "r²SCAN in VASP 6.6.1 (our patched build): the doped cell's stress, less the undoped cell's and corrected for the plane waves' cutoff and the forces left on its atoms, over the host's stiffness. This is the strain that would free the cell, to first order, averaged over the dopant's orientations. It includes the free carriers' own effect. The bands below are at the undoped lattice, and the gap's further change is the undoped host's under this strain, in r²SCAN.", "known_error": "Against measured lattices, for 17 dopants in Si, Ge, diamond, GaAs, GaSb and two oxides, the median error in the strain over the dopants' density was 0.25 Å³, or 9%, with every sign right, which passed our check. In those oxides, Nb's in SrTiO₃ was 1% too large, and Sn's in In₂O₃ 37% too small. It has no layered host.", "mean_linear_strain_percent": 0.099, "linear_strain_over_the_dopants'_density_ang3": 1.45, "gap's_further_change_eV": -0.01}, "bands": {"method": "Each method is a self-consistent run in VASP 6.6.1 (our patched build) on the structure above, with a Gaussian smearing of 0.08 eV and no spin–orbit coupling. Our own script unfolds its orbitals by projecting them on the host's Bloch states. A doped cell's band edge is where most of the weight of the host's edge state has gone, so the dopant's own states may lie in the gap beyond it. Where the dopant splits degenerate states, an edge or valley is the mean of those that fold onto one k-point of the cell. Changes are from the same cell with no dopant, and an edge's own shift is against the mean potential at the cores of the host's atoms beyond the dopant's neighbours. A share on an atom is that of the weight within all the atoms' spheres. Carriers count as free where over half of their orbital (or 35%, if that gives a whole number of them) lies on the host's few states nearest the edge, or nearly all on its nearest dozen, and the edge itself holds some. Two filled orbitals that share one such state evenly count as one. The plane waves reach 330 eV, with the PAW files Ge_GW and V_sv. The undoped host's Fermi surface for that many carriers comes from fine k-meshes of its primitive cell, in the same method, at 0 K, and gives the rigid bands' values. The unfolded band's shift and slope at 4 pairs of k-points then give the values with the dopant, and those with the same carriers in a uniform background in its place. Those points lie away from the array's Bragg planes, on HSE06's surface for the nearest of 0.5, 1, 2 or 3 carriers in the cell. An ordered array also slows an orbital just by mixing in the host's states that it folds nearby, as a random alloy wouldn't. So the slope is divided by that which the same mixture of up to 14 of the nearest would have in the rigid bands. The Fermi level and the edges keep the array's repulsion between those states, except among nearly level ones, whose mean is taken. The optical mass is ne²/ε₀ωp², with ωp unscreened, so a measured plasma edge lies lower by about √ε∞. It has no enhancement by phonons. None of these functionals has the carriers' dynamical screening, which narrows a real doped crystal's gap, and only the hybrid has part of their exchange. The absorption edge is the lowest vertical transition that the carriers don't block, whether or not it's allowed, with no excitons or band tails. The band that holds no carriers is taken to shift as its edge does. The array folds host states near the valence edge onto each other, and the dopant's self-consistent potential mixes them. The scattering potential is the root-mean-square matrix element between those that first become nearly level, about 0.38 eV from the edge and 0.55 Å⁻¹ apart, times the cell's volume. Where a second band is nearly level at the same wavevector, the mean includes the element with it too, which may be zero by symmetry. In the Born approximation the rate of scattering between them goes as its square. It isn't a mobility, and says nothing of scattering between other states. It's left out where the dopant mixes them strongly with further levels. Levels are from the doped cell's valence edge, and their ranges are over the k-points that were run. The dopant's own are the states with over a quarter of their weight on it, within the energies that were looked at.", "known_error": "The masses missed our check against measured plasma energies: for 10 pairs of host and dopant, HSE06's median error was 32%, and the meta-GGAs' 19 to 34%. In HSE06, Mo in In₂O₃ got no mass, and counts as a miss. P in Ge was within 1%, Sn in In₂O₃ about 10% too light, C in GaAs 45% too heavy, and Nb in SrTiO₃ 65% too light. Two labs' masses for Al in ZnO themselves differ by a factor of 1.8. The rise of the absorption edge, or of the Fermi level over the valence edge, missed our check: for 10 donors in oxides and GaN, HSE06's was always above the measured one, by a median of 0.24 eV, or 82%, and the meta-GGAs' by 0.23 to 0.29 eV. It had the right order in 39 of the 41 pairs of one lab's samples that differ by over 0.05 eV. The gap's narrowing by carriers missed our check: for Si in β-Ga₂O₃ and Zn in GaAs, HSE06 gave only about 12% of that inferred from measurements, and the meta-GGAs about 5%. In our tests on F in ZnO and Al in Si, a cutoff of 620 eV with finer grids moved the meta-GGAs' change of gap, Fermi level and mass by at most 1%. For Al in 54 atoms of Si, a finer k-mesh moved HSE06's by 3%, 1% and under 1%. The array's shape matters. For 147 dopants in two shapes of cell, scaled to one concentration, r²SCAN's change of gap differed by a median of 0.012 eV (28% of it), and for one in ten by over 0.04 eV, or more than its own size. Between two shapes of cell, for 120 donors and acceptors in r²SCAN, the dopant's effect on the Fermi level differed by a median of 0.006 eV (2% of its depth), and for one in ten by over 0.04 eV (9%). Its effect on the mass differed by under 4% of the mass for nine in ten. ", "HSE06, a screened hybrid": {"k_mesh": "2×2×2, shifted off Γ", "spin": "It was started with a moment, and the array's moments are all parallel. An edge's level is the two spins' mean.", "outcome": "Each dopant gives 1 free hole to the host's valence band, or 6.8×10²⁰ cm⁻³.", "moment_bohr_magnetons": {"in_the_dopant's_sphere": 2.24, "in_its_neighbours'": -0.12}, "undoped_gap_eV": 0.734, "gap_change_eV": 0.142, "conduction_edge": {"shift_eV": 0.08, "weight_kept_percent": 88, "on_the_dopant_percent": 0.4, "split_in_the_minority_spin_between": [{"shift_eV": -0.005, "weight_percent": 8}, {"shift_eV": 0.06, "weight_percent": 71}, {"shift_eV": 0.34, "weight_percent": 10}], "minority_spin_over_majority_eV": 0.011}, "valence_edge": {"shift_eV": -0.063, "weight_kept_percent": 86, "on_the_dopant_percent": 7.6, "minority_spin_over_majority_eV": 0.195}, "next_valleys": [{"band": "conduction", "at": "Γ", "from_the_edge_when_undoped_eV": -0.042, "change_eV": 0.02}, {"band": "conduction", "at": "0.81 of the way from Γ to X", "from_the_edge_when_undoped_eV": 0.322, "change_eV": null}], "free_holes": {"with_the_dopant": {"fermi_level_below_the_valence_edge_eV": 0.237, "fermi_level_below_the_conduction_edge_eV": 1.113, "optical_mass_in_electron_masses": 0.348, "unscreened_plasma_energy_eV": 1.64}, "undoped_in_a_uniform_background": {"gap_change_eV": -0.015, "fermi_level_below_the_valence_edge_eV": 0.326, "absorption_edge's_rise_eV": 0.559, "optical_mass_in_electron_masses": 0.284, "unscreened_plasma_energy_eV": 1.82}, "undoped_with_rigid_bands": {"fermi_level_below_the_valence_edge_eV": 0.322, "absorption_edge's_rise_eV": 0.581, "optical_mass_in_electron_masses": 0.285, "unscreened_plasma_energy_eV": 1.82, "states_at_the_fermi_level_per_eV_cm3": 3.4e+21}}, "band_at_the_fermi_surface": {"slope_over_the_undoped_band's": 0.85, "at_each_pair_of_k_points": [0.86, 0.84, 0.84, 0.84], "with_only_the_seven_nearest_put_down_to_the_array": 0.83, "with_the_array's_own_slowing": 0.81, "weight_kept_percent": 86, "on_the_dopant_percent": 7.3, "mostly_in_its_shell": "d", "on_the_replaced_atom_when_undoped_percent": 1.6}, "scattering_potential_for_holes_eV_ang3": 68.0, "energies_looked_at_eV": [-1.4, 3.3], "notes": ["It's given no absorption edge with the dopant, since the conduction band wasn't followed at that transition's k-point.", "In this method the undoped conduction band has another state 0.03 eV further into the gap than the edge that is followed, and so a narrower gap than is given."]}, "r²SCAN, a meta-GGA": {"k_mesh": "6×6×6, shifted off Γ", "spin": "It was started with a moment, and the array's moments are all parallel. An edge's level is the two spins' mean.", "outcome": "Each dopant gives 1 free hole to the host's valence band, or 6.8×10²⁰ cm⁻³.", "moment_bohr_magnetons": {"cell": 2.35, "in_the_dopant's_sphere": 2.06, "in_its_neighbours'": -0.14}, "undoped_gap_eV": 0.448, "gap_change_eV": 0.195, "conduction_edge": {"shift_eV": 0.09, "weight_kept_percent": 87, "on_the_dopant_percent": 0.3, "split_in_the_minority_spin_between": [{"shift_eV": -0.019, "weight_percent": 7}, {"shift_eV": 0.069, "weight_percent": 69}, {"shift_eV": 0.345, "weight_percent": 10}], "minority_spin_over_majority_eV": 0.007}, "valence_edge": {"shift_eV": -0.106, "weight_kept_percent": 81, "on_the_dopant_percent": 9.9, "split_in_the_majority_spin_between": [{"shift_eV": -0.167, "weight_percent": 81}, {"shift_eV": 1.253, "weight_percent": 7}], "minority_spin_over_majority_eV": 0.124}, "next_valleys": [{"band": "conduction", "at": "Γ", "from_the_edge_when_undoped_eV": -0.062, "change_eV": 0.019}, {"band": "conduction", "at": "0.81 of the way from Γ to X", "from_the_edge_when_undoped_eV": 0.346, "change_eV": 0.004}], "free_holes": {"with_the_dopant": {"fermi_level_below_the_valence_edge_eV": 0.225, "fermi_level_below_the_conduction_edge_eV": 0.869, "optical_mass_in_electron_masses": 0.36, "unscreened_plasma_energy_eV": 1.62}, "undoped_in_a_uniform_background": {"gap_change_eV": 0.008, "fermi_level_below_the_valence_edge_eV": 0.327, "absorption_edge's_rise_eV": 0.599, "optical_mass_in_electron_masses": 0.283, "unscreened_plasma_energy_eV": 1.83}, "undoped_with_rigid_bands": {"fermi_level_below_the_valence_edge_eV": 0.328, "absorption_edge's_rise_eV": 0.602, "optical_mass_in_electron_masses": 0.282, "unscreened_plasma_energy_eV": 1.83, "states_at_the_fermi_level_per_eV_cm3": 3.4e+21}, "rigid_bands'_change_with_spin_orbit_coupling": {"fermi_level's_depth_eV": 0.091, "optical_mass_percent": 14}}, "band_at_the_fermi_surface": {"slope_over_the_undoped_band's": 0.79, "at_each_pair_of_k_points": [0.79, 0.79, 0.79, 0.79], "with_only_the_seven_nearest_put_down_to_the_array": 0.77, "with_the_array's_own_slowing": 0.75, "weight_kept_percent": 81, "on_the_dopant_percent": 12.0, "mostly_in_its_shell": "d", "on_the_replaced_atom_when_undoped_percent": 1.6}, "dopant's_own_levels": [{"shell": "d", "lies": "in the valence band", "spin": "majority", "mean_eV": -0.62, "range_eV": [-1.19, -0.47], "filled_percent": 100, "on_the_dopant_percent": 59}, {"shell": "d", "lies": "in the conduction band", "spin": "majority", "mean_eV": 1.02, "range_eV": [0.65, 1.4], "filled_percent": 0, "on_the_dopant_percent": 45}, {"shell": "d", "lies": "in the conduction band", "spin": "minority", "mean_eV": 1.78, "range_eV": [1.33, 2.39], "filled_percent": 0, "on_the_dopant_percent": 29}, {"shell": "d", "lies": "in the conduction band", "spin": "minority", "mean_eV": 2.94, "range_eV": [2.74, 3.12], "filled_percent": 0, "on_the_dopant_percent": 40}], "energies_looked_at_eV": [-1.4, 3.0], "notes": ["It's given no absorption edge with the dopant, since the conduction band wasn't followed at that transition's k-point.", "In this method the undoped conduction band has another state 0.06 eV further into the gap than the edge that is followed, and so a narrower gap than is given."]}, "TASK, a meta-GGA made for band gaps": {"k_mesh": "6×6×6, shifted off Γ", "spin": "It was started with a moment, and the array's moments are all parallel. An edge's level is the two spins' mean.", "outcome": "Each dopant gives 1 free hole to the host's valence band, or 6.8×10²⁰ cm⁻³.", "moment_bohr_magnetons": {"cell": 2.55, "in_the_dopant's_sphere": 2.4, "in_its_neighbours'": -0.24}, "undoped_gap_eV": 0.785, "gap_change_eV": 0.184, "conduction_edge": {"shift_eV": 0.092, "weight_kept_percent": 88, "on_the_dopant_percent": 0.6, "split_in_the_majority_spin_between": [{"shift_eV": -0.03, "weight_percent": 7}, {"shift_eV": 0.05, "weight_percent": 69}, {"shift_eV": 0.362, "weight_percent": 12}], "minority_spin_over_majority_eV": 0.014}, "valence_edge": {"shift_eV": -0.092, "weight_kept_percent": 81, "on_the_dopant_percent": 9.2, "split_in_the_majority_spin_between": [{"shift_eV": -0.197, "weight_percent": 81}, {"shift_eV": 1.382, "weight_percent": 12}], "minority_spin_over_majority_eV": 0.209}, "next_valleys": [{"band": "conduction", "at": "Γ", "from_the_edge_when_undoped_eV": -0.077, "change_eV": 0.032}, {"band": "conduction", "at": "0.81 of the way from Γ to X", "from_the_edge_when_undoped_eV": 0.439, "change_eV": -0.016}], "free_holes": {"with_the_dopant": {"fermi_level_below_the_valence_edge_eV": 0.249, "fermi_level_below_the_conduction_edge_eV": 1.218, "optical_mass_in_electron_masses": 0.339, "unscreened_plasma_energy_eV": 1.67}, "undoped_in_a_uniform_background": {"gap_change_eV": 0.008, "fermi_level_below_the_valence_edge_eV": 0.36, "absorption_edge's_rise_eV": 0.639, "optical_mass_in_electron_masses": 0.263, "unscreened_plasma_energy_eV": 1.89}, "undoped_with_rigid_bands": {"fermi_level_below_the_valence_edge_eV": 0.361, "absorption_edge's_rise_eV": 0.641, "optical_mass_in_electron_masses": 0.262, "unscreened_plasma_energy_eV": 1.89, "states_at_the_fermi_level_per_eV_cm3": 3.1e+21}}, "band_at_the_fermi_surface": {"slope_over_the_undoped_band's": 0.79, "at_each_pair_of_k_points": [0.79, 0.79, 0.79, 0.79], "with_only_the_seven_nearest_put_down_to_the_array": 0.77, "with_the_array's_own_slowing": 0.74, "weight_kept_percent": 77, "on_the_dopant_percent": 12.0, "mostly_in_its_shell": "d", "on_the_replaced_atom_when_undoped_percent": 1.6}, "dopant's_own_levels": [{"shell": "d", "lies": "in the valence band", "spin": "majority", "mean_eV": -0.64, "range_eV": [-0.84, -0.47], "filled_percent": 100, "on_the_dopant_percent": 63}, {"shell": "d", "lies": "in the conduction band", "spin": "majority", "mean_eV": 1.12, "range_eV": [0.78, 1.46], "filled_percent": 0, "on_the_dopant_percent": 52}], "energies_looked_at_eV": [-1.3, 3.3], "notes": ["It's given no absorption edge with the dopant, since the conduction band wasn't followed at that transition's k-point.", "In this method the undoped conduction band has another state 0.08 eV further into the gap than the edge that is followed, and so a narrower gap than is given."]}, "LAK, a meta-GGA made for gaps and bonding": {"k_mesh": "6×6×6, shifted off Γ", "spin": "It was started with a moment, and the array's moments are all parallel. An edge's level is the two spins' mean.", "outcome": "Each dopant gives 1 free hole to the host's valence band, or 6.8×10²⁰ cm⁻³.", "moment_bohr_magnetons": {"cell": 2.37, "in_the_dopant's_sphere": 2.08, "in_its_neighbours'": -0.17}, "undoped_gap_eV": 0.754, "gap_change_eV": 0.159, "conduction_edge": {"shift_eV": 0.079, "weight_kept_percent": 88, "on_the_dopant_percent": 0.5, "split_in_the_minority_spin_between": [{"shift_eV": 0.057, "weight_percent": 80}, {"shift_eV": 0.339, "weight_percent": 8}], "minority_spin_over_majority_eV": 0.009}, "valence_edge": {"shift_eV": -0.08, "weight_kept_percent": 85, "on_the_dopant_percent": 9.7, "minority_spin_over_majority_eV": 0.116}, "next_valleys": [{"band": "conduction", "at": "Γ", "from_the_edge_when_undoped_eV": 0.032, "change_eV": 0.009}, {"band": "conduction", "at": "0.81 of the way from Γ to X", "from_the_edge_when_undoped_eV": 0.301, "change_eV": 0.008}], "free_holes": {"with_the_dopant": {"fermi_level_below_the_valence_edge_eV": 0.23, "fermi_level_below_the_conduction_edge_eV": 1.144, "optical_mass_in_electron_masses": 0.37, "unscreened_plasma_energy_eV": 1.6}, "undoped_in_a_uniform_background": {"gap_change_eV": 0.003, "fermi_level_below_the_valence_edge_eV": 0.321, "absorption_edge's_rise_eV": 0.563, "optical_mass_in_electron_masses": 0.292, "unscreened_plasma_energy_eV": 1.8}, "undoped_with_rigid_bands": {"fermi_level_below_the_valence_edge_eV": 0.322, "absorption_edge's_rise_eV": 0.571, "optical_mass_in_electron_masses": 0.291, "unscreened_plasma_energy_eV": 1.8, "states_at_the_fermi_level_per_eV_cm3": 3.5e+21}}, "band_at_the_fermi_surface": {"slope_over_the_undoped_band's": 0.8, "at_each_pair_of_k_points": [0.8, 0.8, 0.8, 0.8], "with_only_the_seven_nearest_put_down_to_the_array": 0.78, "with_the_array's_own_slowing": 0.77, "weight_kept_percent": 83, "on_the_dopant_percent": 11.0, "mostly_in_its_shell": "d", "on_the_replaced_atom_when_undoped_percent": 1.6}, "scattering_potential_for_holes_eV_ang3": 62.0, "dopant's_own_levels": [{"shell": "d", "lies": "in the valence band", "spin": "majority", "mean_eV": -0.73, "range_eV": [-1.16, -0.54], "filled_percent": 100, "on_the_dopant_percent": 53}, {"shell": "d", "lies": "in the conduction band", "spin": "majority", "mean_eV": 1.22, "range_eV": [0.89, 1.6], "filled_percent": 0, "on_the_dopant_percent": 48}, {"shell": "d", "lies": "in the conduction band", "spin": "minority", "mean_eV": 1.98, "range_eV": [1.55, 2.59], "filled_percent": 0, "on_the_dopant_percent": 30}], "energies_looked_at_eV": [-1.2, 3.1], "notes": ["It's given no absorption edge with the dopant, since the conduction band wasn't followed at that transition's k-point."]}}, "run_times": ["PBEsol relaxation of a doped cell in VASP, 6 runs (64 atoms): 557 to 1,809 s each on 8 vCPUs (AMD EPYC).", "r²SCAN relaxation of a doped cell in VASP, 2 runs (64 atoms): 492 to 823 s each on 16 vCPUs (AMD EPYC, Intel Xeon).", "r²SCAN relaxation of a doped cell in VASP (64 atoms): 748 s on 32 vCPUs (Intel Xeon).", "r²SCAN stress of the doped cell in VASP (64 atoms): 1,075 s on 16 vCPUs (Intel Xeon).", "r²SCAN stress of the undoped cell in VASP (64 atoms): 479 s on 16 vCPUs (AMD EPYC).", "r²SCAN bands of the doped cell in VASP (64 atoms): 590 s on 32 vCPUs (Intel Xeon).", "r²SCAN bands of the undoped cell in VASP (64 atoms): 272 s on 32 vCPUs (Intel Xeon).", "r²SCAN bands of the undoped cell with carriers in a uniform background in VASP (64 atoms): 315 s on 32 vCPUs (AMD EPYC).", "TASK bands of the doped cell in VASP (64 atoms): 783 s on 32 vCPUs (AMD EPYC).", "TASK bands of the undoped cell in VASP (64 atoms): 395 s on 32 vCPUs (AMD EPYC).", "TASK bands of the undoped cell with carriers in a uniform background in VASP (64 atoms): 324 s on 32 vCPUs (AMD EPYC).", "LAK bands of the doped cell in VASP (64 atoms): 758 s on 32 vCPUs (AMD EPYC).", "LAK bands of the undoped cell in VASP (64 atoms): 352 s on 32 vCPUs (AMD EPYC).", "LAK bands of the undoped cell with carriers in a uniform background in VASP (64 atoms): 285 s on 32 vCPUs (Intel Xeon).", "HSE06 bands of the doped cell in VASP (64 atoms): 2,710 s on 32 vCPUs (AMD EPYC).", "HSE06 bands of the undoped cell in VASP (64 atoms): 1,246 s on 32 vCPUs (Intel Xeon).", "HSE06 bands of the undoped cell with carriers in a uniform background in VASP (64 atoms): 1,374 s on 32 vCPUs (AMD EPYC)."]}